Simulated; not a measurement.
{"formula": "Ba2ScO4", "space_group": "I4/mmm", "property": "electric field gradients and quadrupole couplings", "method": {"name": "r²SCAN", "program": "dft", "known_error": "In our tests on 74 crystals, none a known magnet or with a U, 83 quadrupole couplings lay typically 10% from the measured ones, but small ones can be far off, and in four salts with nearly degenerate d orbitals Fe's Mössbauer splittings were mostly 1.6 to 3 times too large."}, "notes": ["The gradients are for atoms at rest. Vzz is the tensor's principal value of largest size. A coupling is the size of eQVzz/h, for the isotope's tabulated quadrupole moment Q (Stone, IAEA, INDC(NDS)-0833, 2021). A site's number counts its element's sites in the structure's order.", "The gradients are those of the magnetic state, whose order, uneven filling of the orbitals or slight distortion can give a site a gradient or an asymmetry that the structure's symmetry forbids. Where it makes a site's atoms differ, the largest is given. An NQR line leaves out the hyperfine field of that order, which would split it.", "The remaining notes are on the crystal's structure and ground state.", "Without a U, r²SCAN can turn an insulating oxide or halide with moments into a metal.", "r²SCAN can give a metal moments that are too large, or that the real one lacks, and can choose the wrong order."], "caution": "Some of these results are doubtful; see the notes after them.", "structure": {"cell": {"a": 4.175, "c": 13.335}, "sites": [["Ba", "4e", 0, 0, 0.3579], ["Sc", "2a", 0, 0, 0], ["O", "4c", 0, 0.5, 0], ["O", "4e", 0, 0, 0.1591]], "relaxed_in": "r²SCAN", "starting_structure": "a calculated one from the Open Quantum Materials Database"}, "values": {"sites": {"Ba": {"Vzz_1e21_V_per_m2": -5.09, "asymmetry": 0.0, "isotope": "137Ba", "quadrupole_coupling_size_MHz": 29.0, "highest_NQR_line_MHz": 14.5}, "Sc": {"Vzz_1e21_V_per_m2": 1.0, "asymmetry": 0.0, "Vzz_axis": "along c (towards a neighbouring O)", "isotope": "45Sc", "quadrupole_coupling_size_MHz": 5.32, "highest_NQR_line_MHz": 1.14}, "O1": {"Vzz_1e21_V_per_m2": 5.43, "asymmetry": 0.11, "isotope": "17O", "quadrupole_coupling_size_MHz": 3.36, "highest_NQR_line_MHz": 1.01}, "O2": {"Vzz_1e21_V_per_m2": -1.17, "asymmetry": 0.0, "isotope": "17O", "quadrupole_coupling_size_MHz": 0.722, "highest_NQR_line_MHz": 0.216}}}, "ground_state": {"method": "r²SCAN", "program": "dft", "energy_above_hull_meV_per_atom": 57, "magnetic_order": "ferromagnetic"}, "notes_on_the_results": {"notes": ["At Ba, O1 and O2, a coarser mesh of k-points may change the gradient by up to a quarter, or by 0.04 × 10²¹ V/m² where it is small."]}, "run_times": {"this_property": ["r²SCAN single point with electric field gradients, 2 runs (7 atoms, spin-polarised): 23 s (1,728 k-points) and 29 s (3,456 k-points) on 16 vCPUs (AMD EPYC)."]}}